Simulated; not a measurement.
{"formula": "Na5AlS4", "space_group": "P2_1/m", "property": "spin–orbit splittings at the band edges", "method": {"name": "r²SCAN with spin–orbit coupling", "program": "dft", "known_error": "In our tests on 11 semiconductors with no atom heavier than tellurium, r²SCAN's split-off energies were typically 5% under the measured ones (in Carrier and Wei, arXiv:cond-mat/0403409), while its gaps are usually too narrow, and its spin splittings have had only one test against measurement (Sakano et al., arXiv:1205.3005)."}, "notes": ["The bands, and so the gap, were made self-consistent with spin–orbit coupling, with no atom moved.", "The crystal has an inversion, which with time reversal keeps every level twofold, so no band's spins are split.", "Coordinates of k are in the reciprocal axes of the conventional cell.", "The remaining notes are on the crystal's structure and ground state.", "The gap in r²SCAN is typically 20 to 30% too narrow, by our tests."], "caution": "The crystal's structure or ground state is in some doubt; see the notes after the results.", "structure": {"cell": {"a": 6.704, "b": 8.573, "c": 7.681, "beta": 91.36}, "sites": [["Na", "2a", 0, 0, 0], ["Na", "2e", 0.0383, 0.25, 0.4658], ["Na", "2e", 0.3299, 0.25, 0.8456], ["Na", "4f", 0.3476, 0.5289, 0.3348], ["Al", "2e", 0.6423, 0.25, 0.1827], ["S", "2e", 0.3032, 0.25, 0.1883], ["S", "2e", 0.7505, 0.25, 0.904], ["S", "4f", 0.2354, 0.5314, 0.6782]], "relaxed_in": "r²SCAN", "starting_structure": "a guess, made by putting other elements into another crystal's structure, and relaxing or resizing it with learned potentials"}, "values": {"r²SCAN_gap_without_the_coupling_eV": 3.38, "r²SCAN_gap_with_the_coupling_eV": 3.38, "valence_top_at": "zone-boundary point k = (0.5, 0, 0)", "conduction_bottom_at": "Γ", "valence_spin_splitting_meV": 0, "valence_spin_splitting_coefficient_α_eV_Å": 0, "conduction_spin_splitting_meV": 0, "conduction_spin_splitting_coefficient_α_eV_Å": 0}, "ground_state": {"method": "r²SCAN", "program": "dft", "energy_above_hull_meV_per_atom": 9, "magnetic_order": "none"}, "notes_on_the_results": {"notes": ["Without the coupling, neither edge is a threefold level that lies clear of the other bands, so no split-off energy is given.", "The remaining notes are on the crystal's structure and ground state.", "The crystal lies 9 meV per atom above another structure of this formula, one from OQMD in space group Pbca."]}, "run_times": {"this_property": ["r²SCAN+SOC single point with band energies (20 atoms, 24 k-points, with a search for the band edges over many further k-points): 16 s on 16 vCPUs (Intel Xeon)."]}}